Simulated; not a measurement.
{"formula": "NiF2", "space_group": "P4_2/mnm", "property": "the elastic constants, and the bulk, shear and Young's moduli", "method": {"name": "small strains, starting from the crystal as relaxed in r²SCAN+D3", "program": "our DFT code", "run_in": "r²SCAN+D3", "as_run": ["Our DFT code strained the relaxed crystal, in r²SCAN+D3."], "in_general": "The cell is strained slightly along each independent direction, its atoms are relaxed, and the elastic constants are read from the stresses, in the ground state's own method and magnetic order. The moduli are Hill's means for a dense polycrystal at 0 K. They say how a perfect crystal gives at first, and nothing of when it yields or breaks. Our DFT code, VASP or ABINIT gives the forces and stresses, and our own scripts fit the constants to them. Outside our DFT code they also relax the atoms, and they correct VASP's stress for its cutoff."}, "notes": ["Our DFT code strained the relaxed crystal, in r²SCAN+D3."], "caution": "Some of these results are doubtful; see the notes after them.", "structure": {"cell": {"a": 4.636, "c": 3.057}, "sites": [["Ni", "2a", 0, 0, 0], ["F", "4f", 0.3027, 0.3027, 0]], "relaxed_in": "r²SCAN+D3", "starting_structure": "a measured one from the Crystallography Open Database"}, "values": {"bulk_modulus_in_GPa": 129, "shear_modulus_in_GPa": 40, "Young's_modulus_in_GPa": 109}, "notes_on_the_results": {"notes": ["Elastic constants in GPa (atoms relaxed under strains of about 1%, x along a and y in the plane of a and b): C₁₁ = 145, C₁₂ = 126, C₁₃ = 101, C₃₃ = 227, C₄₄ = 44.5, C₆₆ = 106.", "A polycrystal, by Hill's mean: bulk modulus 129 GPa, shear modulus 40.1 GPa, Young's modulus 109 GPa, Poisson's ratio 0.36. The crystal is so anisotropic that the mean is only a rough guide, since Reuss's and Voigt's bounds put the shear modulus between 28.6 and 51.6 GPa."]}, "run_times": {"this_calculation": ["Our DFT code, r²SCAN+D3 relaxation in a fixed cell for the elastic constants, 2 runs (6 atoms, 300 k-points, spin-polarised): 44 s (4 steps) and 56 s (5 steps) on 16 vCPUs (Intel Xeon).", "Our DFT code, r²SCAN+D3 relaxation in a fixed cell for the elastic constants, 3 runs (6 atoms, 300 k-points, spin-polarised): from 29 s (1 step) to 55 s (4 steps) on 4 vCPUs (Intel Xeon), summing to 2.2 min.", "Together these used 35 vCPU-minutes."]}}